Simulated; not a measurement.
{"formula": "Nb5Rh4Ir", "space_group": "P4/mmm", "property": "plasma frequency and Fermi velocity", "method": {"name": "r²SCAN", "program": "The DFT code and BoltzTraP2 26.3.1", "known_error": "In our tests on 28 metals, its plasma frequencies missed the measured ones by 13% in the median and were mostly too high, most of all in the magnets Fe and FeSn, at 1.7 and 2.6 times the measured."}, "notes": ["BoltzTraP2 interpolated the bands from 364 irreducible k-points. The sums over the Fermi surface are at 300 K, without spin–orbit coupling. The plasma frequency is Drude's, unscreened. All electrons are taken to have one mean free path λ, which isn't calculated. Correlations that make electrons heavier are left out."], "values": {"plasma_frequency_eV": 7.02, "rms_fermi_velocity_1e5_m_per_s": 6.16, "resistivity_times_mean_free_path_1e-16_ohm_m2": 6.46, "lowest_plasma_frequency_eV": 6.53, "highest_plasma_frequency_eV": 7.26, "resistivity_times_mean_free_path_along_best_axis_1e-16_ohm_m2": 5.91, "resistivity_times_mean_free_path_along_worst_axis_1e-16_ohm_m2": 7.91}, "structure": {"cell": {"a": 2.853, "c": 19.25}, "sites": [["Nb", "1a", 0, 0, 0], ["Nb", "2g", 0, 0, 0.1996], ["Nb", "2g", 0, 0, 0.3998], ["Rh", "2h", 0.5, 0.5, 0.1], ["Rh", "2h", 0.5, 0.5, 0.299], ["Ir", "1d", 0.5, 0.5, 0.5]], "relaxed_in": "r²SCAN", "starting_structure": "a calculated one from the Alexandria database"}, "ground_state": {"method": "r²SCAN", "program": "dft", "energy_above_hull_meV_per_atom": 37, "magnetic_order": "none"}, "notes_on_the_results": {"notes": ["The plasma frequency is 7.26 eV in the ab plane and 6.53 along c, with a root mean square of 7.02. On their own k-mesh, these sums have 0.78 states per eV and atom at the Fermi level.", "The resistivity times λ is 5.91 × 10⁻¹⁶ Ω m² in the ab plane and 7.91 along c, with a harmonic mean of 6.46."]}, "run_times": {"this_property": ["r²SCAN single point with band energies (10 atoms, 288 k-points, bands at 70 k-points): 25 s on 4 vCPUs (Intel Xeon).", "r²SCAN single point with band energies, 4 runs (10 atoms, 288 k-points): from 16 s (bands at 155 k-points) to 30 s (bands at 320 k-points) on 16 vCPUs (Intel Xeon), summing to 93 s.", "BoltzTraP2, band interpolation and Boltzmann transport, 3 runs (10 atoms, 15 bands): from 13 s (70 irreducible k-points) to 16 s (155 irreducible k-points) on 4 vCPUs (Intel Xeon), summing to 42 s.", "Together these used 29 vCPU-minutes."]}}